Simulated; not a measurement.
{"formula": "C10H15N3OS", "space_group": "P-1", "property": "orbital make-up of the electronic states", "method": {"name": "r²SCAN+rVV10, with Löwdin's projections of the states", "program": "our DFT code", "known_error": "In our tests on 61 crystals, our DFT code and VASP agreed within 0.05 eV on a centre and 1 point on a share nine times in ten, but another choice of orbitals often changes a share by 10 to 60% of itself, and typically moves a centre by 0.1 eV, or by 0.3 for an early metal's d and 0.7 for a metal's p."}, "notes": ["Our DFT code projects the states on free atoms' orbitals, made orthogonal by Löwdin's method, and our own script averages over energy, so counts and shares are approximate.", "A shell's centre is the mean energy of the middle 80% of its filled states, over all its element's atoms, and its marks are the means around their 10% and 90% points. Its count includes its share of the bonds, so a formally empty shell has one too.", "Energies are from the valence-band top, and states are counted down to −12 eV. A shell may have gaps between its marks, so its centre is a mean and needn't be a level. Weight in a distant band can pull a mark far out, and the centre too.", "The shares of the highest filled and the lowest empty state are means over any states that are degenerate with them. Those within 0.3 eV can differ, since a flatter band nearby can outweigh that state.", "The rest of the states lies in shells that aren't named, such as most elements' outer s, or in no orbital, as between the atoms.", "The remaining notes are on the crystal's structure and ground state.", "In a crystal of molecules, the gap in r²SCAN+rVV10 was typically 35 to 45% narrower than by G₀W₀ in our tests."], "caution": "Some of these results are doubtful; see the notes after them.", "values": {"filled_shells": {"C 2p": {"electrons_per_atom": 2.7, "centre_eV": -5.14, "lower_mark_eV": -9.0, "upper_mark_eV": -2.6}, "H 1s": {"electrons_per_atom": 0.6, "centre_eV": -5.19, "lower_mark_eV": -9.5, "upper_mark_eV": -3.2}, "O 2p": {"electrons_per_atom": 4.7, "centre_eV": -3.06, "lower_mark_eV": -6.6, "upper_mark_eV": -0.9}, "N 2p": {"electrons_per_atom": 3.7, "centre_eV": -4.77, "lower_mark_eV": -10.1, "upper_mark_eV": -0.8}, "S 3p": {"electrons_per_atom": 3.9, "centre_eV": -3.08, "lower_mark_eV": -7.5, "upper_mark_eV": -0.9}}, "shares_within_0.3_eV_of_the_valence_band_top_percent": {"C 2p": 44, "N 2p": 40, "S 3p": 8, "O 2p": 5, "H 1s": 1, "the rest": 2}, "shares_within_0.3_eV_of_the_conduction_band_bottom_percent": {"C 2p": 54, "N 2p": 21, "S 3p": 9, "O 2p": 5, "H 1s": 2, "the rest": 9}, "shares_of_the_highest_filled_state_percent": {"C 2p": 47, "N 2p": 34, "S 3p": 10, "O 2p": 6, "H 1s": 1, "the rest": 2}, "shares_of_the_lowest_empty_state_percent": {"C 2p": 53, "N 2p": 21, "S 3p": 8, "O 2p": 5, "H 1s": 3, "the rest": 10}}, "structure": {"cell": {"a": 7.457, "b": 8.141, "c": 9.738, "alpha": 87.57, "beta": 68.09, "gamma": 85.12}, "sites": [["C", "2i", 0.0313, 0.2008, 0.0924], ["C", "2i", 0.0541, 0.3443, 0.6514], ["C", "2i", 0.1911, 0.246, 0.3882], ["C", "2i", 0.1836, 0.7578, 0.8193], ["C", "2i", 0.2172, 0.2418, 0.5361], ["C", "2i", 0.2618, 0.6071, 0.8831], ["C", "2i", 0.3191, 0.0272, 0.7263], ["C", "2i", 0.4283, 0.1588, 0.7295], ["C", "2i", 0.4861, 0.8423, 0.1643], ["C", "2i", 0.4858, 0.2869, 0.6166], ["H", "2i", 0.0536, 0.1818, 0.9766], ["H", "2i", 0.0674, 0.4733, 0.6156], ["H", "2i", 0.0877, 0.0896, 0.134], ["H", "2i", 0.0463, 0.2133, 0.4029], ["H", "2i", 0.0883, 0.6911, 0.3384], ["H", "2i", 0.0673, 0.3322, 0.7593], ["H", "2i", 0.1153, 0.3024, 0.0972], ["H", "2i", 0.2093, 0.3714, 0.3433], ["H", "2i", 0.2066, 0.7328, 0.7039], ["H", "2i", 0.1836, 0.5012, 0.8792], ["H", "2i", 0.2414, 0.6275, 0.9982], ["H", "2i", 0.2985, 0.1623, 0.3092], ["H", "2i", 0.3554, 0.8949, 0.8978], ["H", "2i", 0.4157, 0.5771, 0.8211], ["H", "2i", 0.4256, 0.41, 0.4543], ["O", "2i", 0.3881, 0.6192, 0.3883], ["N", "2i", 0.2974, 0.8975, 0.8173], ["N", "2i", 0.4052, 0.2998, 0.5122], ["N", "2i", 0.4166, 0.8451, 0.0756], ["S", "2i", 0.2148, 0.0235, 0.5938]], "relaxed_in": "r²SCAN+rVV10", "starting_structure": "a measured one from the Crystallography Open Database"}, "ground_state": {"method": "r²SCAN+rVV10", "program": "our DFT code", "energy_above_hull_meV_per_atom": 161, "magnetic_order": "none"}, "notes_on_the_results": {"notes": ["What a shell has below the lowest energy that is counted, as in the 2s bands of N, O and F, is left out, so its count can be short. That limit may run through a band here, so the marks and centres of N 2p may depend on it.", "The remaining notes are on the crystal's structure and ground state.", "Its volume ends 7% smaller than in the measured structure from which it began. The calculation leaves out thermal and zero-point expansion."]}, "run_times": {"this_property": ["Our DFT code, r²SCAN+rVV10 single point with density of states (60 atoms, 36 k-points, 336-point k-mesh for the density of states): 1.9 min on 16 vCPUs (AMD EPYC)."]}}